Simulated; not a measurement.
{"formula": "La3InGa3", "space_group": "C2/m", "property": "Bader charges", "method": {"name": "r²SCAN, with Bader's analysis of the density", "program": "our DFT code", "known_error": "In our tests on over 100 crystals, our DFT code's and VASP's mean charges of an element differed by 0.01 e in the median, and by about 0.3 e at most, in perchlorates, where our DFT code's match a calculation with all the electrons."}, "notes": ["Sites are numbered by element in the order of the structure's list, and are given only where an element's atoms differ by 0.05 e or more.", "A Bader charge is not an oxidation state: in a salt it's usually smaller, and in an alloy it also counts how the atoms share the space.", "Our own script averages the atoms' charges, and gives any maximum of the density on a bond between two like atoms of a non-metal or metalloid to those atoms.", "Electrons between the atoms, as in an electride, count as an atom's unless the density has a maximum there.", "The remaining notes are on the crystal's structure and ground state.", "r²SCAN can give a metal moments that are too large, or that the real one lacks, and can choose the wrong order."], "caution": "The crystal's structure or ground state is in some doubt; see the notes after the results.", "values": {"mean_charges_e": {"La": 1.24, "In": -0.51, "Ga": -1.07}, "charges_of_unlike_sites_e": {"La1": 1.28, "La2": 1.24, "La3": 1.2, "Ga1": -0.71, "Ga2": -1.27, "Ga3": -1.24}, "mean_basin_volumes_Å3": {"La": 26.6, "In": 27.1, "Ga": 27.4}}, "structure": {"cell": {"a": 11.596, "b": 4.626, "c": 15.036, "beta": 110.33}, "sites": [["La", "4i", 0.0222, 0, 0.3744], ["La", "4i", 0.1048, 0, 0.9239], ["La", "4i", 0.2411, 0, 0.2182], ["In", "4i", 0.2607, 0, 0.6049], ["Ga", "4i", 0.3772, 0, 0.4599], ["Ga", "4i", 0.3985, 0, 0.9258], ["Ga", "4i", 0.4669, 0, 0.7749]], "relaxed_in": "r²SCAN", "starting_structure": "a calculated one from the Alexandria database"}, "ground_state": {"method": "r²SCAN", "program": "our DFT code", "energy_above_hull_meV_per_atom": 45, "magnetic_order": "ferromagnetic", "kind_of_order_is_decided_in_this_method": false}, "notes_on_the_results": {"notes": ["The remaining notes are on the crystal's structure and ground state.", "The magnetic order is undecided, since the lowest states are too close to rank with confidence."]}, "run_times": {"this_property": ["Our DFT code, r²SCAN single point with Bader charges (14 atoms, 300 k-points, spin-polarised): 1.9 min on 16 vCPUs (AMD EPYC)."]}}